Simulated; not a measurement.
{"title": "HCl breaking its H–Cl bond, on bare NiSi(010), in the setting Pnma, whose b is the shortest axis", "sort": "an etchant's dissociation", "process": "chemical etching, by neutral molecules or atoms in a vacuum, with no ions, light or solvent", "equation": "the surface + HCl(g) → Cl (on 2 Ni) + H (on 1 Si)", "notation": "A star marks an atom that is bound to the rest of the solid, a dot a dangling bond, and (g) one molecule or atom in the gas.", "surface": "bare NiSi(010), in the setting Pnma, whose b is the shortest axis.", "molecules": ["HCl, hydrogen chloride"], "series": [{"series": "A molecule breaks one of its bonds on a bare surface (the surface: bare NiSi(010), in the setting Pnma, whose b is the shortest axis)", "what_changes": "the etchant", "here": "HCl"}, {"series": "A molecule breaks one of its bonds on a bare surface (the etchant: HCl)", "what_changes": "the surface and its site", "here": "bare NiSi(010), in the setting Pnma, whose b is the shortest axis"}], "method": {"slab": "The slab was cut from the bulk crystal, with 5 atomic layers. The lowest 2 are held at the bulk's places. For this record DFT relaxed all but the 32 held atoms of the slab's 80 (Ni₄₀Si₄₀), in a periodic cell of 10.18 by 11.09 Å at 90° (1.13 nm²) that is 22.5 Å high.", "dft": "Plane-wave PAW DFT, with a cutoff of 510 eV (around which the plane waves fade out), a 3×3 mesh of k-points shifted from Γ by 0.5 and 0.5 of a step, Gaussian smearing of 0.2 eV and a dipole correction. Each gas is one molecule in a box, at the same cutoff. Structures were converged on r²SCAN+rVV10's own forces, to 0.03 eV/Å unless a doubt says otherwise, by our optimiser, in which a learned potential only chooses the next point. Each energy is then a single point with a search for lower electronic states, magnetic ones included. The values in rev-vdW-DF2 and RPBE are such single points on r²SCAN+rVV10's structures, and not those methods' own minima or saddles. RPBE has no dispersion term, so can put a state that dispersion binds, as it does a large adsorbed molecule, far too high.", "search": "Paths were searched with the potential PET-MAD (PET-MAD-S 1.6, learned from r²SCAN without spin), with D3(BJ) added. From 16 choices of reacting atoms it relaxed 103 poses with the bonds half made, tried to climb from 16 of them to saddles, and drove the bonds from 10 other starts, and found 23 paths, repeats included. The choices were of these sorts: with Cl drawn to Ni and H to Si; with Cl drawn to Si and H to Ni; with Cl drawn to Si and H to Si; with Cl drawn to Ni and H to Ni. 6 of the lowest paths were then tried in DFT. The record gives one that runs downhill from the gas if there is one, and otherwise the lowest, preferring those without side reactions. Each saddle has a negative curvature in DFT, and was followed down on both sides. A lower path, or another reaction altogether, may exist. Any barrier between the gas and the path's start wasn't searched for in DFT. Beside those counts, a second search from 40 new starts, with another learned potential, offered DFT two further paths. The lowest product was sought from poses of the whole gas, and then by 404 relaxations in another learned potential, with the fragments set down at random sites or as in like cases' products. DFT relaxed 3 of the forms that those searches gave. The times that are listed leave out those searches' runs on the potentials.", "zero_point_terms": "They are harmonic, from the vibrations of 12 atoms at and around the reacting bonds, with all the others held.", "warnings": "The optimiser's points go through the program's interface for dynamics, which can warn of a trajectory's energy whenever the search jumps to an unrelated structure. A real change of electronic state at a given structure shows against its single point, and is then listed as a doubt."}, "known_errors": ["This sort of step hasn't been checked against measurements. Where 17 saddles from the same search were set against experiments, mostly for small molecules on silicon and metals, r²SCAN+rVV10's energy from the gas was off by 0.38 eV on average (70% of their mean size), and too low in 16. In a related check of 14 measured bonds of H, O, Cl and I atoms to metals, r²SCAN+rVV10 overbound by a mean 12% (28% in the four with a halogen), where RPBE erred by 5%.", "In a random 44 steps with a whole barrier, a harder search from another seed moved that by a mean 0.04 eV (3%), and lowered no highest saddle by over 0.05 eV, but in two it found only a barrier 0.3 or 0.5 eV (5 or 48%) higher. Of eight with a partial or stray path, it lowered one by 1.05 eV (75% of those barriers' mean). Of 11 with no barrier, it gave a saddle in one. ", "Energies are electronic ones, extrapolated to no smearing, with no zero-point, thermal or entropy terms and no spin–orbit coupling. They hold for this slab and coverage, and the slab's size wasn't varied for this case."], "reacting_bonds": {"mechanism_searched": "One H–Cl bond parts. The halves were drawn towards open atoms of the surface, but are free to end anywhere, or to part further.", "site_and_mechanism": "with Cl drawn to Ni and H to Si", "bonds_to_break": ["Cl81–H82"], "pairs_that_the_search_drew_together": ["Ni66–Cl81", "Si79–H82"]}, "outcome": "One saddle was found on the path. The lowest product found is Cl (on 1 Si) + H (on 1 Si).", "values": [{"quantity": "barrier", "definition": "The energy of the saddle less that of the path's start.", "eV": {"r²SCAN+rVV10": 0.0, "rev-vdW-DF2": 0.0, "RPBE": 0.01}, "agreement": "The slab's 2 methods with dispersion span 0.00 eV.", "zero_point_term_to_add_eV": {"r²SCAN+rVV10": -0.03}}, {"quantity": "saddle's energy from the gas", "definition": "The energy of the saddle less that of the reactants apart. It's negative where the saddle lies below the gas's level.", "eV": {"r²SCAN+rVV10": -0.41, "rev-vdW-DF2": -0.32, "RPBE": 0.1}, "agreement": "The slab's 2 methods with dispersion agree on the sign, and span 0.09 eV, or 22% of r²SCAN+rVV10's value. RPBE, without dispersion, has the opposite sign to r²SCAN+rVV10.", "zero_point_term_to_add_eV": {"r²SCAN+rVV10": -0.02}}, {"quantity": "reverse barrier", "definition": "The energy of the saddle less that of the path's end.", "eV": {"r²SCAN+rVV10": 1.17, "rev-vdW-DF2": 1.06, "RPBE": 1.0}, "agreement": "The slab's 2 methods with dispersion span 0.11 eV, or 9% of r²SCAN+rVV10's value.", "zero_point_term_to_add_eV": {"r²SCAN+rVV10": -0.07}}, {"quantity": "largest rise", "definition": "Each method's own largest rise from one state to a later one, between the reactants and the products, among the states that it calculated. In r²SCAN+rVV10 it's from the path's start to the saddle.", "eV": {"r²SCAN+rVV10": 0.0, "rev-vdW-DF2": 0.0, "RPBE": 0.1}, "agreement": "The slab's 2 methods with dispersion span 0.00 eV.", "zero_point_term_to_add_eV": {"r²SCAN+rVV10": -0.03}}, {"quantity": "adsorption energy", "definition": "The energy of the path's start less that of the reactants apart. It's negative where the gas binds, before it reacts. Only places near the reacting sites were searched.", "eV": {"r²SCAN+rVV10": -0.41, "rev-vdW-DF2": -0.32, "RPBE": 0.09}, "agreement": "The slab's 2 methods with dispersion agree on the sign, and span 0.09 eV, or 22% of r²SCAN+rVV10's value. RPBE, without dispersion, has the opposite sign to r²SCAN+rVV10.", "zero_point_term_to_add_eV": {"r²SCAN+rVV10": 0.01}}, {"quantity": "reaction energy", "definition": "The energy of the path's end less that of the reactants apart. It's negative where the step releases energy. The product is the minimum in which this path ends, and may not be the lowest.", "eV": {"r²SCAN+rVV10": -1.58, "rev-vdW-DF2": -1.38, "RPBE": -0.9}, "agreement": "The slab's 2 methods with dispersion agree on the sign, and span 0.20 eV, or 13% of r²SCAN+rVV10's value. RPBE, without dispersion, has the same sign as r²SCAN+rVV10.", "zero_point_term_to_add_eV": {"r²SCAN+rVV10": 0.05}}, {"quantity": "reaction energy to the lowest product found", "definition": "The energy of the same bond's splitting, to the lowest product of a separate search over sites and conformers, which a learned potential proposed and DFT relaxed. No path to that product was calculated. This case's series take this value. In it Cl81 is bonded to Si73; H82 is bonded to Si77.", "eV": {"r²SCAN+rVV10": -2.29, "rev-vdW-DF2": -1.98, "RPBE": -1.58}, "agreement": "The slab's 2 methods with dispersion agree on the sign, and span 0.31 eV, or 14% of r²SCAN+rVV10's value. RPBE, without dispersion, has the same sign as r²SCAN+rVV10."}], "rate_constants": {"about": "log₁₀ of rates in s⁻¹ over one saddle at one site, by harmonic transition-state theory. Each takes its method's energies, and r²SCAN+rVV10's quantum vibrations of the atoms that the zero-point terms cover, with those under 50 cm⁻¹ raised to that. The spread is that of the methods with dispersion. It isn't the whole error, since tunnelling, other paths, anharmonic motion and the other atoms' entropy are left out. None is given where a barrier is too low for the theory, or from a molecule that the method binds by under 3kT. They haven't been checked against measurements, and aren't rates of growth or etching.", "tables": [{"of": "From the gas over the saddle. It's for a free site and an ideal gas at 1 Torr, and holds while adsorbed molecules mostly desorb again. None is given where they would mostly fill the site.", "rates": [{"celsius": 600, "log10_per_second": {"r²SCAN+rVV10": null, "rev-vdW-DF2": 4.7, "RPBE": 2.3}}]}, {"of": "Backwards from the path's end over the saddle.", "rates": [{"celsius": 25, "log10_per_second": {"r²SCAN+rVV10": -5.7, "rev-vdW-DF2": -3.8, "RPBE": -2.9}, "spread_in_decades": 1.9}, {"celsius": 250, "log10_per_second": {"r²SCAN+rVV10": 2.4, "rev-vdW-DF2": 3.5, "RPBE": 4.0}, "spread_in_decades": 1.1}, {"celsius": 600, "log10_per_second": {"r²SCAN+rVV10": 6.7, "rev-vdW-DF2": 7.4, "RPBE": 7.7}, "spread_in_decades": 0.7}]}]}, "notes": ["In the potential, 2 of the 23 paths that were found reached the product with no saddle."], "states": {"about": "All of these are r²SCAN+rVV10's, unless a key names another method. An atom's number is its place in the cell, and a bonded neighbour is any atom within about 1.3 times the sum of the covalent radii, which at a saddle can be a mere contact. Energies count from the surface before the step, with any arriving gas far away. An imaginary wavenumber is from DFT's curvature along a direction that the optimiser's model gave, so its size is a lower limit. Stiff vibrations are the harmonic ones above 1300 cm⁻¹, of the atoms around the reacting bonds alone. Bader's charges are left out where their basins were doubtful, and on a slab with covalent bonds between like atoms, where their signs can mislead. Löwdin's are on another scale, and are too positive by the electrons that their orbitals miss, as their mean shows. Where a molecule has no bound empty level, its LUMO is a state of its box. A d band's centre is taken from 10 eV below the Fermi level to 5 eV above. The dipole is the whole cell's, and is positive where its positive end is on top.", "in_order": [{"state": "the surface before the step", "is": "a minimum", "bonded_neighbours_Å": {"Ni66": "Si62 2.19, Si77 2.22, Si58 2.25, Si74 2.33", "Si79": "Ni68 2.22, Ni72 2.34, Ni49 2.36, Ni55 2.36, Si58 2.46"}, "loewdin_charges_e": {"Ni66": 0.52, "Si79": -0.29, "mean of all atoms": 0.12}, "work_function_eV": 4.78, "d_band_centres_from_the_fermi_level_eV": {"Ni66": -2.07}, "dipole_e_Å": 0.1}, {"state": "the arriving gas", "is": "a molecule of HCl", "lengths_Å": {"Cl81–H82": 1.28}, "stiff_vibrations_per_cm": [2972], "bonded_neighbours_Å": {"Cl81": "H82 1.28", "H82": "Cl81 1.28"}, "loewdin_charges_e": {"Cl81": -0.19, "H82": 0.28, "mean of all atoms": 0.05}, "homo_lumo_gap_eV": {"r²SCAN+rVV10": 7.77}}, {"state": "the path's start", "is": "a minimum", "energy_eV": -0.41, "lengths_Å": {"Cl81–H82": 1.33, "Ni66–Cl81": 2.48, "Si79–H82": 2.43}, "stiff_vibrations_per_cm": [2179], "bonded_neighbours_Å": {"Ni66": "Si62 2.23, Si77 2.25, Si58 2.31, Si74 2.36, Cl81 2.48", "Si79": "Ni68 2.23, Ni49 2.37, Ni72 2.37, Ni55 2.38, Si58 2.49", "Cl81": "H82 1.33, Ni66 2.48", "H82": "Cl81 1.33"}, "loewdin_charges_e": {"Ni66": 0.56, "Si79": -0.37, "Cl81": -0.13, "H82": 0.21, "mean of all atoms": 0.12}, "work_function_eV": 4.69, "dipole_e_Å": 0.16}, {"state": "the saddle", "is": "a saddle", "energy_eV": -0.41, "lengths_Å": {"Cl81–H82": 1.4, "Ni66–Cl81": 2.41, "Si79–H82": 2.11}, "imaginary_wavenumber_per_cm": 70, "stiff_vibrations_per_cm": [1352], "bonded_neighbours_Å": {"Ni66": "Si62 2.24, Si77 2.25, Si58 2.32, Si74 2.36, Cl81 2.41", "Si79": "Ni68 2.25, Ni49 2.39, Ni55 2.41, Ni72 2.42, Si58 2.51", "Cl81": "H82 1.40, Ni66 2.41", "H82": "Cl81 1.40"}, "loewdin_charges_e": {"Ni66": 0.57, "Si79": -0.39, "Cl81": -0.17, "H82": 0.17, "mean of all atoms": 0.12}, "work_function_eV": 4.82, "dipole_e_Å": 0.08}, {"state": "the path's end", "is": "a minimum", "energy_eV": -1.58, "lengths_Å": {"Cl81–H82": 2.89, "Ni66–Cl81": 2.27, "Si79–H82": 1.49}, "stiff_vibrations_per_cm": [2154], "bonded_neighbours_Å": {"Ni66": "Si62 2.24, Si77 2.24, Si58 2.35, Si74 2.37, Cl81 2.27", "Si79": "H82 1.49, Ni68 2.27, Ni55 2.35, Ni49 2.41, Ni72 2.52, Si58 2.51", "Cl81": "Ni66 2.27, Ni72 2.35", "H82": "Si79 1.49"}, "loewdin_charges_e": {"Ni66": 0.6, "Si79": -0.13, "Cl81": -0.41, "H82": -0.04, "mean of all atoms": 0.12}, "work_function_eV": 5.09, "dipole_e_Å": -0.08, "other_bonds_since_the_reactants": "Ni72–Cl81 formed"}]}, "structures": {"about": "Positions in Å of the reacting groups and the atoms that hold them, with the vacuum along +z. The minima and saddles are r²SCAN+rVV10's. The slab is periodic in its plane, so two bonded atoms may be printed a cell apart.", "the path's start": "Ni49 0.01 12.75 11.26; Ni55 -2.53 12.19 11.25; Si58 0.98 10.52 11.20; Si62 3.37 8.72 10.96; Ni66 2.42 9.61 12.77; Ni68 -2.64 9.66 12.63; Ni72 -0.09 8.90 12.52; Si74 1.69 7.38 12.56; Si77 4.13 11.06 12.51; Si79 -0.95 11.11 12.67; Cl81 1.74 10.34 15.03; H82 0.52 10.52 14.51", "the saddle": "Ni49 0.02 12.75 11.26; Ni55 -2.52 12.19 11.27; Si58 0.94 10.52 11.20; Si62 3.36 8.72 10.97; Ni66 2.40 9.64 12.77; Ni68 -2.63 9.67 12.63; Ni72 -0.10 8.88 12.53; Si74 1.69 7.39 12.55; Si77 4.12 11.05 12.50; Si79 -0.93 11.14 12.75; Cl81 1.66 10.50 14.90; H82 0.44 10.86 14.32", "the path's end": "Ni49 0.02 12.78 11.17; Ni55 -2.54 12.19 11.26; Si58 0.91 10.53 11.23; Si62 3.37 8.71 10.95; Ni66 2.39 9.56 12.77; Ni68 -2.65 9.69 12.61; Ni72 -0.07 8.86 12.69; Si74 1.71 7.30 12.48; Si77 4.06 11.02 12.55; Si79 -0.98 11.22 12.73; Cl81 1.09 9.49 14.64; H82 -0.62 11.76 14.07"}, "notes_on_the_results": {"doubts": ["This five-layer slab takes a (1×2) distortion of up to 0.5 Å, which is calculated and not a measured one, and an adsorbate can change it."]}, "run_times": ["search for the step's paths with the learned potential PET-MAD and D3(BJ) (82 atoms): 528 s on 16 vCPUs (Intel Xeon).", "starts for a second search with the learned potential PET-MAD and D3(BJ) (82 atoms): 230 s on 8 vCPUs (AMD EPYC).", "searches for saddles and their ends with a learned potential, and not DFT (82 atoms): 23 s on one shared H100.", "single points on a second search's paths with the learned potential PET-MAD and D3(BJ) (82 atoms): 59 s on 4 vCPUs (AMD EPYC).", "r²SCAN+rVV10 relaxation, with the learned potential PET-MAD choosing the steps, 7 runs (80 to 82 atoms): 156 to 213 s each on 16 vCPUs (AMD EPYC, AMD EPYC 9755, Intel Xeon).", "r²SCAN+rVV10 single point, with a search for lower electronic states, 10 runs (80 to 82 atoms): 345 to 974 s each on 16 vCPUs (AMD EPYC, AMD EPYC 9755, Intel Xeon 6975P-C).", "r²SCAN+rVV10 relaxation of a molecule in the DFT code, with the learned potential PET-MAD choosing the steps (2 atoms): 11 s on 8 vCPUs (AMD EPYC).", "r²SCAN+rVV10 single point of a molecule in the DFT code, with a search for lower electronic states (2 atoms): 14 s on 8 vCPUs (AMD EPYC).", "r²SCAN+rVV10 search for saddles and their ends in the DFT code, with the learned potential PET-MAD choosing the steps (82 atoms): 2,818 s on 16 vCPUs (Intel Xeon).", "rev-vdW-DF2 single point, with a search for lower electronic states, 2 runs (80 to 82 atoms): 200 to 462 s each on 16 vCPUs (AMD EPYC, AMD EPYC 9755).", "RPBE single point, with a search for lower electronic states, 2 runs (80 to 82 atoms): 220 to 356 s each on 16 vCPUs (AMD EPYC, AMD EPYC 9755).", "rev-vdW-DF2 single point of a molecule in the DFT code, with a search for lower electronic states (2 atoms): 8 s on 8 vCPUs (AMD EPYC).", "RPBE single point of a molecule in the DFT code, with a search for lower electronic states (2 atoms): 5 s on 8 vCPUs (AMD EPYC).", "rev-vdW-DF2 single points on 3 structures in the DFT code, with a search for lower electronic states (82 atoms): 718 s on 16 vCPUs (AMD EPYC).", "RPBE single points on 3 structures in the DFT code, with a search for lower electronic states (82 atoms): 535 s on 16 vCPUs (AMD EPYC).", "r²SCAN+rVV10 force constants by finite differences in the DFT code, 4 runs (80 to 82 atoms): 1,291 to 2,508 s each on 16 vCPUs (AMD EPYC, Intel Xeon).", "r²SCAN+rVV10 force constants by finite differences in the DFT code (2 atoms): 21 s on 8 vCPUs (AMD EPYC)."]}